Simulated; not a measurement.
{"material": "I4/mcm Zr₂Ni(101) on I4/mcm Hf₂Ge(101)", "family": "joints between two conductors", "design": {"substrate": "Hf2Ge", "film": "Zr2Ni", "fit": 1}, "method": "One abrupt interface between two stoichiometric slabs in vacuum, at 0 K, with the film strained to the substrate. Indices are on the axes of each space group's standard setting. Each crystal was relaxed beforehand in r²SCAN+rVV10 in VASP. The learned potential PET-MAD ranked its faces and endings, and with D3 chose the arrangement, and but for magnetic metals and some other magnets set the film's thinning and inner displacements and each slab's far face, which DFT holds as they are. r²SCAN+rVV10 in our DFT code (PAW, 480 eV, dipole correction) relaxed up to 6 Å on each side of the interface, and the same atoms of each slab alone, for up to three pairs of endings. The values are those of the pair with the highest work of separation less the cost of its two cuts, which is the potential's less what the bare slabs gain in DFT.", "check_against_measurements": {"summary": "The works were compared with published values for 30 pairs. The 6 pairs of solid elements, whose values rest on estimated surface energies, were 0.27 J/m² off (root mean square), but the 24 of a metal on a carbide, nitride or boride, mostly measured as liquid drops and then raised by 28% (the median by which the solid metals' calculated surface energies exceed their liquids' measured surface tensions), were 1.3 J/m² too high on average, and their differences hardly beat predicting none (1.15 against 1.26 J/m²). The work functions of 41 faces, nearly all of elements, were 0.31 eV off, and 0.11 eV too low on average. Works between other compounds, and the distance, are unchecked. About a fifth of the library was added after this comparison: most of its magnets, ordered alloys and semimetals, every crystal of over 24 atoms, and those with Pr, Nd or a noble gas.", "properties": {"work of separation": {"bar": "missed, with an error in a change of 1.18 J/m², against a bar of 0.45 and 1.44 for predicting no change", "least_change_taken_as_resolved": "1.45 J/m²"}, "contact potential": {"bar": "missed, with an error in a change of 0.41 eV, against a bar of 0.30 and 0.82 for predicting no change", "least_change_taken_as_resolved": "0.45 eV"}}}, "warnings": ["Nothing tests how far the two crystals would react in time, or whether this interface could be grown. Other faces, endings or oxygen contents can give very different values."], "substrate": {"formula": "Hf2Ge", "space_group": "I4/mcm", "lattice_lengths_A": [6.576, 6.576, 5.258], "face": "(101)", "cells_in_the_ending": 1, "outer_planes_before_relaxing": "Hf, Ge at 0.4 Å, Hf at 0.8 Å, Hf at 2.1 Å", "on_the_relaxed_bare_face": "each element's outermost atom lies at a depth of 0.0 Å for Hf and 0.0 Å for Ge", "bare_work_function_eV": 3.57}, "film": {"formula": "Zr2Ni", "space_group": "I4/mcm", "lattice_lengths_A": [6.451, 6.451, 5.235], "face": "(101)", "cells_in_the_ending": 1, "outer_planes_before_relaxing": "Zr, Ni at 0.3 Å, Zr at 0.7 Å, Zr at 2.0 Å", "on_the_relaxed_bare_face": "each element's outermost atom lies at a depth of 0.0 Å for Zr and 0.4 Å for Ni", "note": "The lattice lengths are the unstrained crystal's, and the bare levels the strained film's.", "bare_work_function_eV": 3.58}, "fit": "1 cell of Zr₂Ni(101) on 1 of Hf₂Ge(101), with [11-1] along [1-1-1], in 27.7 Å² and 36 atoms; the film is strained by +1.9% and +1.3% in the plane and −1.9% along its normal", "values": {"work_of_separation_J_per_m2": 4.35, "shortest_distance_across_A": 2.56, "contact_potential_eV": 0.02}, "standard_errors": {}, "definitions": {"work_of_separation_J_per_m2": "The energy to part the interface into two relaxed slabs, with the film still strained.", "shortest_distance_across_A": "The shortest distance between an atom of the substrate and one of the film.", "contact_potential_eV": "The film's work function less the substrate's, on the bare faces that join."}, "search": ["the learned potential PET-MAD, with D3's dispersion, relaxed 32 placings, and has a work of separation of 4.51 J/m² for this one", "Hf₂Ge ends, before relaxing and in one cell of its face, in Hf, Ge at 0.4 Å, Hf at 0.8 Å, Hf at 2.1 Å", "Zr₂Ni ends, before relaxing and in one cell of its face, in Zr, Ni at 0.3 Å, Zr at 0.7 Å, Zr at 2.0 Å"], "other_endings": [], "bonding": "shortest distance across 2.56 Å (Ni–Ge, the film's atom first); contacts within 1.17 times their covalent radii and 0.7 Å of both atoms' shortest: Ni–Ge 3.6 per nm² at 2.56 Å, Zr–Ge 7.2 per nm² at 2.79 Å, Ni–Hf 7.2 per nm² at 2.83–2.84 Å, Zr–Hf 25.3 per nm² at 2.94–3.34 Å", "structure": {"cell_A": [[5.342, 0.0, 0.0], [1.294, 5.182, 0.0], [0.0, 0.0, 35.84]], "symbols": "Hf Ge Hf Hf Ge Hf Hf Ge Hf Hf Ge Hf Hf Ge Hf Hf Ge Hf Zr Ni Zr Zr Ni Zr Zr Ni Zr Zr Ni Zr Zr Ni Zr Zr Ni Zr", "substrate_atoms": 18, "positions_from_the_learned_potential_A": [[5.81, 3.14, 6.57], [0.43, 0.43, 6.63], [3.06, 1.11, 7.29], [3.15, 3.76, 8.43], [5.84, 4.58, 8.88], [0.62, 1.79, 9.23], [3.11, 1.14, 10.53], [4.53, 3.54, 10.91], [1.86, 4.33, 11.31], [0.57, 1.74, 12.56], [3.24, 2.53, 12.97], [4.66, 4.93, 13.35], [1.83, 4.32, 14.62], [1.95, 1.53, 15.0], [4.63, 2.31, 15.39], [4.63, 4.91, 16.66], [0.62, 0.48, 17.12], [2.08, 2.93, 17.42], [0.78, 1.82, 29.27], [6.15, 4.67, 28.97], [3.43, 4.02, 28.68], [3.48, 1.34, 27.44], [0.86, 0.64, 27.09], [6.1, 3.39, 26.76], [3.47, 4.03, 25.43], [2.13, 1.63, 25.08], [4.82, 0.92, 24.74], [6.11, 3.39, 23.43], [3.45, 2.67, 23.08], [2.12, 0.27, 22.75], [4.82, 0.95, 21.43], [4.76, 3.71, 21.1], [2.1, 3.0, 20.72], [2.14, 0.27, 19.45], [6.03, 4.7, 19.1], [4.66, 2.36, 18.71]], "relaxed_positions_A": [[5.81, 3.14, 6.57], [0.43, 0.43, 6.63], [3.06, 1.11, 7.29], [3.15, 3.76, 8.43], [5.84, 4.58, 8.88], [0.62, 1.79, 9.23], [3.11, 1.14, 10.53], [4.53, 3.54, 10.91], [1.86, 4.33, 11.31], [0.57, 1.74, 12.58], [3.23, 2.52, 12.98], [4.65, 4.92, 13.36], [1.83, 4.31, 14.63], [1.94, 1.51, 15.03], [4.62, 2.29, 15.41], [4.61, 4.89, 16.69], [0.59, 0.46, 17.16], [2.05, 2.9, 17.46], [0.76, 1.81, 29.3], [6.13, 4.66, 29.0], [3.42, 4.01, 28.71], [3.46, 1.33, 27.46], [0.85, 0.63, 27.12], [6.09, 3.38, 26.79], [3.45, 4.02, 25.46], [2.12, 1.63, 25.1], [4.8, 0.91, 24.76], [6.09, 3.37, 23.47], [3.42, 2.66, 23.11], [2.09, 0.25, 22.79], [4.8, 0.94, 21.47], [4.73, 3.7, 21.15], [2.06, 2.99, 20.77], [2.1, 0.26, 19.5], [5.98, 4.66, 19.17], [4.63, 2.34, 18.75]], "largest_force_eV_per_A": 0.012}, "run_times": ["structure search with the learned potential PET-MAD and D3 (36 atoms): 114 s on 16 vCPUs (AMD EPYC).", "r²SCAN+rVV10 relaxation of a slab in our DFT code, 3 runs (18 to 36 atoms): 34 to 110 s each on 16 vCPUs (AMD EPYC, Intel Xeon).", "r²SCAN+rVV10 single point of a slab in our DFT code, 3 runs (18 to 36 atoms): 18 to 73 s each on 16 vCPUs (AMD EPYC)."]}